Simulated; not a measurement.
{"formula": "AgScV2O7", "space_group": "C2", "property": "spin–orbit splittings at the band edges", "method": {"name": "r²SCAN with spin–orbit coupling", "program": "dft", "known_error": "In our tests on 11 semiconductors with no atom heavier than tellurium, r²SCAN's split-off energies were typically 5% under the measured ones (in Carrier and Wei, arXiv:cond-mat/0403409), while its gaps are usually too narrow, and its spin splittings have had only one test against measurement (Sakano et al., arXiv:1205.3005)."}, "notes": ["The bands, and so the gap, were made self-consistent with spin–orbit coupling, with no atom moved.", "Coordinates of k are in the reciprocal axes of the conventional cell.", "The remaining notes are on the crystal's structure and ground state.", "r²SCAN puts Cu's and Ag's filled d levels too high, so such a compound's gap is typically 0.8 to 1.5 eV too narrow, and can close."], "structure": {"cell": {"a": 7.296, "b": 8.554, "c": 4.951, "beta": 103.48}, "sites": [["Ag", "2a", 0, 0, 0], ["Sc", "2a", 0, 0.6077, 0], ["V", "4c", 0.2082, 0.2661, 0.4141], ["O", "2b", 0, 0.1931, 0.5], ["O", "4c", 0.1252, 0.7846, 0.2859], ["O", "4c", 0.1613, 0.4393, 0.2528], ["O", "4c", 0.2239, 0.635, 0.8028]], "relaxed_in": "r²SCAN", "starting_structure": "a calculated one from the Open Quantum Materials Database"}, "values": {"r²SCAN_gap_without_the_coupling_eV": 2.11, "r²SCAN_gap_with_the_coupling_eV": 2.07, "valence_top_at": "zone-boundary point k = (0, 0, 0.5)", "conduction_bottom_at": "near k = (0.48, 0, 0.02)", "valence_spin_splitting_meV": 0, "valence_spin_splitting_coefficient_α_eV_Å": "under 0.05", "conduction_spin_splitting_meV": 11}, "ground_state": {"method": "r²SCAN", "program": "dft", "energy_above_hull_meV_per_atom": 0, "magnetic_order": "none"}, "notes_on_the_results": {"notes": ["Without the coupling, neither edge is a threefold level that lies clear of the other bands, so no split-off energy is given.", "Spins at the valence edge: the band's two branches lie within 1 meV of each other. Near the zone-boundary point k = (0, 0, 0.5) they have no splitting that is linear in k, or one with a coefficient under 0.05 eV Å. The fit gives about 0.048, which is too small to be resolved here.", "Spins at the conduction edge: the band's two branches lie 11 meV apart, with their spins along [1 0 −2]. The edge is a valley away from the k-points at which time reversal makes them meet, so it has no linear coefficient."]}, "run_times": {"this_property": ["r²SCAN+SOC single point with band energies (11 atoms, 60 k-points, with a search for the band edges over many further k-points): 24 s on 16 vCPUs (AMD EPYC)."]}}